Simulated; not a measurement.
{"series": "The ions of CuCl₂₋ₙ(NH2)ₙ, in the gas", "what_changes": "the number of Cl ligands that NH2 replaces, n", "about": "These values are gathered from the members' own records, and the series may have further members that aren't given here. A pair of members is compared in the methods that have both. The methods disagree on it if two put it in opposite orders, each by more than any stated margin, and it's otherwise too close to tell if one is within that margin. Signs are counted likewise. A percentage is null where the mean size is within the margin. Agreement between methods doesn't show that they're right.", "quantities": [{"quantity": "the vertical ionisation energy, in eV", "methods_and_checks": ["Single points in PySCF, in a triple-zeta basis with diffuse functions (quadruple zeta for CCSD(T)), on ωB97X-D3(BJ) structures, with a shared spin–orbit shift and, unless the value is vertical, zero-point energy. A member may never have been made. The check that follows covers only the members that are marked as within it. On 24 measured vertical ionisation energies of transition metals' compounds (d⁰ and d¹⁰ halides and oxides, metallocenes and two carbonyls), ωB97M-V is off by a mean of 0.22 eV (2.3%), which passes the limit of 5% that was set beforehand, as do its trends."], "members": [{"member": "CuCl2", "note": "It's within the check.", "ωB97M-V": 11.14, "PBE0-D3(BJ)": 11.01, "r²SCAN-D4": 10.62, "B2GP-PLYP-D3(BJ)": 10.41, "CCSD(T)": 11.08}, {"member": "CuCl(NH2)", "note": "In ωB97M-V, CuCl(NH2)⁺ at the neutral's structure is a mixture of spins (⟨S²⟩ is 0.89, against 0.00 for a pure singlet), and no energy is corrected for that. In B2GP-PLYP-D3(BJ), CuCl(NH2)⁺ at the neutral's structure slid away from the electronic state that it started in. Its own record has more doubts.", "ωB97M-V": 9.85, "PBE0-D3(BJ)": 9.77, "r²SCAN-D4": 9.71, "B2GP-PLYP-D3(BJ)": 9.92, "CCSD(T)": 9.92}, {"member": "Cu(NH2)2", "note": "The double hybrid lies 0.77 eV outside the other functionals' range for this value. Either side may be wrong, as where one determinant describes a species badly. In ωB97M-V, Cu(NH2)2⁺ at the neutral's structure is a mixture of spins (⟨S²⟩ is 0.91, against 0.00 for a pure singlet), and no energy is corrected for that.", "ωB97M-V": 8.11, "PBE0-D3(BJ)": 8.08, "r²SCAN-D4": 8.05, "B2GP-PLYP-D3(BJ)": 7.29, "CCSD(T)": 8.02}], "agreement": {"margin": 0.05, "all methods": {"on_each_member's_sign": {"agree": 3, "disagree": 0}, "on_each_pair's_order": {"agree": 3, "disagree": 0}}, "PBE0-D3(BJ) against ωB97M-V": {"on_each_member's_sign": {"agree": 3, "disagree": 0}, "on_each_pair's_order": {"agree": 3, "disagree": 0}, "mean_difference": -0.08, "mean_absolute_difference_as_percent_of_the_mean_size": 0.8, "mean_absolute_difference_in_changes_between_members_as_percent_of_their_mean_size": 3.3}, "r²SCAN-D4 against ωB97M-V": {"on_each_member's_sign": {"agree": 3, "disagree": 0}, "on_each_pair's_order": {"agree": 3, "disagree": 0}, "mean_difference": -0.24, "mean_absolute_difference_as_percent_of_the_mean_size": 2.5, "mean_absolute_difference_in_changes_between_members_as_percent_of_their_mean_size": 15.2}, "B2GP-PLYP-D3(BJ) against ωB97M-V": {"on_each_member's_sign": {"agree": 3, "disagree": 0}, "on_each_pair's_order": {"agree": 3, "disagree": 0}, "mean_difference": -0.493, "mean_absolute_difference_as_percent_of_the_mean_size": 5.6, "mean_absolute_difference_in_changes_between_members_as_percent_of_their_mean_size": 29.4}, "CCSD(T) against ωB97M-V": {"on_each_member's_sign": {"agree": 3, "disagree": 0}, "on_each_pair's_order": {"agree": 3, "disagree": 0}, "mean_difference": -0.0267, "mean_absolute_difference_as_percent_of_the_mean_size": 0.8, "mean_absolute_difference_in_changes_between_members_as_percent_of_their_mean_size": 5.3}}}, {"quantity": "the adiabatic ionisation energy, in eV", "methods_and_checks": ["Single points in PySCF, in a triple-zeta basis with diffuse functions (quadruple zeta for CCSD(T)), on ωB97X-D3(BJ) structures, with a shared spin–orbit shift and, unless the value is vertical, zero-point energy. A member may never have been made. Each ion has the lowest form that any start reached. Other isomers weren't searched for, and may lie lower. The check that follows covers only the members that are marked as within it. On 23 measured adiabatic ionisation energies of transition metals' compounds (small oxides, carbonyls, Cp compounds and three monofluorides), ωB97M-V is off by a mean of 0.22 eV (2.9%), which passes the limit of 5% that was set beforehand, as do its trends."], "members": [{"member": "CuCl2", "note": "CuCl2⁺ has 1 new Cl–Cl contact at a bonding distance (2.01 Å). So this value isn't comparable with an intact ion's. In r²SCAN-D4 the adiabatic ionisation energy is above the vertical one, by up to 0.69 eV in electronic energy, which a method's own lowest structures and states couldn't give. These are single points on ωB97X-D3(BJ)'s, so at least one of the two values is poor there.", "ωB97M-V": 10.45, "PBE0-D3(BJ)": 10.71, "r²SCAN-D4": 11.31, "B2GP-PLYP-D3(BJ)": 9.93, "CCSD(T)": 10.46}, {"member": "CuCl(NH2)", "note": "CuCl(NH2)⁺ has 1 new Cl–N contact at a bonding distance (1.74 Å). So this value isn't comparable with an intact ion's. The double hybrid lies 0.69 eV outside the other functionals' range for this value. Either side may be wrong, as where one determinant describes a species badly.", "ωB97M-V": 9.04, "PBE0-D3(BJ)": 9.26, "r²SCAN-D4": 9.92, "B2GP-PLYP-D3(BJ)": 8.35, "CCSD(T)": 9.05}, {"member": "Cu(NH2)2", "note": "Cu(NH2)2⁺ has 1 new N–N contact at a bonding distance (1.44 Å). So this value isn't comparable with an intact ion's. In r²SCAN-D4 the adiabatic ionisation energy is above the vertical one, by up to 0.34 eV in electronic energy, which a method's own lowest structures and states couldn't give. These are single points on ωB97X-D3(BJ)'s, so at least one of the two values is poor there.", "ωB97M-V": 7.62, "PBE0-D3(BJ)": 7.83, "r²SCAN-D4": 8.58, "B2GP-PLYP-D3(BJ)": 7.05, "CCSD(T)": 7.69}], "agreement": {"margin": 0.05, "all methods": {"on_each_member's_sign": {"agree": 3, "disagree": 0}, "on_each_pair's_order": {"agree": 3, "disagree": 0}}, "PBE0-D3(BJ) against ωB97M-V": {"on_each_member's_sign": {"agree": 3, "disagree": 0}, "on_each_pair's_order": {"agree": 3, "disagree": 0}, "mean_difference": 0.23, "mean_absolute_difference_as_percent_of_the_mean_size": 2.5, "mean_absolute_difference_in_changes_between_members_as_percent_of_their_mean_size": 1.8}, "r²SCAN-D4 against ωB97M-V": {"on_each_member's_sign": {"agree": 3, "disagree": 0}, "on_each_pair's_order": {"agree": 3, "disagree": 0}, "mean_difference": 0.9, "mean_absolute_difference_as_percent_of_the_mean_size": 10.0, "mean_absolute_difference_in_changes_between_members_as_percent_of_their_mean_size": 3.5}, "B2GP-PLYP-D3(BJ) against ωB97M-V": {"on_each_member's_sign": {"agree": 3, "disagree": 0}, "on_each_pair's_order": {"agree": 3, "disagree": 0}, "mean_difference": -0.593, "mean_absolute_difference_as_percent_of_the_mean_size": 6.6, "mean_absolute_difference_in_changes_between_members_as_percent_of_their_mean_size": 6.0}, "CCSD(T) against ωB97M-V": {"on_each_member's_sign": {"agree": 3, "disagree": 0}, "on_each_pair's_order": {"agree": 3, "disagree": 0}, "mean_difference": 0.03, "mean_absolute_difference_as_percent_of_the_mean_size": 0.3, "mean_absolute_difference_in_changes_between_members_as_percent_of_their_mean_size": 2.1}}}, {"quantity": "the adiabatic electron affinity, in eV", "methods_and_checks": ["Single points in PySCF, in a triple-zeta basis with diffuse functions (quadruple zeta for CCSD(T)), on ωB97X-D3(BJ) structures, with a shared spin–orbit shift and, unless the value is vertical, zero-point energy. A member may never have been made. Each ion has the lowest form that any start reached. Other isomers weren't searched for, and may lie lower. The check that follows covers only the members that are marked as within it. On 36 measured adiabatic electron affinities of transition metals' compounds (mostly oxides and carbonyls, with only two halides), ωB97M-V is off by a mean of 0.20 eV (9.8%), which passes the limit of 12% that was set beforehand, as do its trends."], "members": [{"member": "CuCl2", "note": "It's within the check. The double hybrid lies 0.71 eV outside the other functionals' range for this value. Either side may be wrong, as where one determinant describes a species badly.", "ωB97M-V": 4.2, "PBE0-D3(BJ)": 3.97, "r²SCAN-D4": 3.77, "B2GP-PLYP-D3(BJ)": 4.92, "CCSD(T)": 4.38}, {"member": "CuCl(NH2)", "note": "The double hybrid lies 0.88 eV outside the other functionals' range for this value. Either side may be wrong, as where one determinant describes a species badly.", "ωB97M-V": 2.7, "PBE0-D3(BJ)": 2.49, "r²SCAN-D4": 2.31, "B2GP-PLYP-D3(BJ)": 3.58, "CCSD(T)": 2.87}, {"member": "Cu(NH2)2", "note": "The double hybrid lies 0.84 eV outside the other functionals' range for this value. Either side may be wrong, as where one determinant describes a species badly.", "ωB97M-V": 1.72, "PBE0-D3(BJ)": 1.47, "r²SCAN-D4": 1.29, "B2GP-PLYP-D3(BJ)": 2.56, "CCSD(T)": 1.88}], "agreement": {"margin": 0.05, "all methods": {"on_each_member's_sign": {"agree": 3, "disagree": 0}, "on_each_pair's_order": {"agree": 3, "disagree": 0}}, "PBE0-D3(BJ) against ωB97M-V": {"on_each_member's_sign": {"agree": 3, "disagree": 0}, "on_each_pair's_order": {"agree": 3, "disagree": 0}, "mean_difference": -0.23, "mean_absolute_difference_as_percent_of_the_mean_size": 8.0, "mean_absolute_difference_in_changes_between_members_as_percent_of_their_mean_size": 1.6}, "r²SCAN-D4 against ωB97M-V": {"on_each_member's_sign": {"agree": 3, "disagree": 0}, "on_each_pair's_order": {"agree": 3, "disagree": 0}, "mean_difference": -0.417, "mean_absolute_difference_as_percent_of_the_mean_size": 14.5, "mean_absolute_difference_in_changes_between_members_as_percent_of_their_mean_size": 1.6}, "B2GP-PLYP-D3(BJ) against ωB97M-V": {"on_each_member's_sign": {"agree": 3, "disagree": 0}, "on_each_pair's_order": {"agree": 3, "disagree": 0}, "mean_difference": 0.813, "mean_absolute_difference_as_percent_of_the_mean_size": 28.3, "mean_absolute_difference_in_changes_between_members_as_percent_of_their_mean_size": 6.5}, "CCSD(T) against ωB97M-V": {"on_each_member's_sign": {"agree": 3, "disagree": 0}, "on_each_pair's_order": {"agree": 3, "disagree": 0}, "mean_difference": 0.17, "mean_absolute_difference_as_percent_of_the_mean_size": 5.9, "mean_absolute_difference_in_changes_between_members_as_percent_of_their_mean_size": 0.8}}}, {"quantity": "the peak of the total cross section for ionisation by electrons, in Å²", "methods_and_checks": ["The binary-encounter-Bethe (BEB) model, on PySCF's Hartree–Fock orbitals with its threshold moved to DFT's ionisation energy, or on G₀W₀'s levels from ωB97X-D3(BJ). Both have core potentials beyond Ne. On 1 measured peak cross section of a transition metal's compound, BEB on Hartree–Fock's levels is off by 0.30 Å² (2.0%), but that is too few to judge."], "members": [{"member": "CuCl2", "BEB on Hartree–Fock's levels": 8.77, "BEB on G₀W₀'s levels": 9.46}, {"member": "CuCl(NH2)", "BEB on Hartree–Fock's levels": 8.63, "BEB on G₀W₀'s levels": 9.26}, {"member": "Cu(NH2)2", "BEB on Hartree–Fock's levels": 8.08, "BEB on G₀W₀'s levels": 9.66}], "agreement": {"BEB on G₀W₀'s levels against BEB on Hartree–Fock's levels": {"on_each_member's_sign": {"agree": 3, "disagree": 0}, "on_each_pair's_order": {"agree": 1, "disagree": 2}, "mean_difference": 0.967, "mean_absolute_difference_as_percent_of_the_mean_size": 11.4, "mean_absolute_difference_in_changes_between_members_as_percent_of_their_mean_size": 137.7}}}, {"quantity": "the mean static electronic polarisability, in Å³", "methods_and_checks": ["ωB97M-V without its VV10 term, in PySCF, with all electrons in x2c-TZVPPall and diffuse functions. The polarisability is the electronic part alone, from the dipole in small static fields. The check that follows covers only the members that are marked as within it. On 16 measured polarisabilities (of hydrides, halides, three metallocenes and OsO4), ωB97M-V is off by a mean of 0.31 Å³ (3.6%), which passes the limit of 6% that was set beforehand, as do its trends."], "members": [{"member": "CuCl2", "ωB97M-V": 10.2}, {"member": "CuCl(NH2)", "ωB97M-V": 9.51}, {"member": "Cu(NH2)2", "ωB97M-V": 10.6}]}]}